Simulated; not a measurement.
{"formula": "Cs2RbGe2Br7", "space_group": "C2/m", "property": "point defect", "of": {"defect": "Fe on Ge's site"}, "method": {"name": "HSE06 supercell at one k-point, with the atoms held where r²SCAN+rVV10 left them after a search in PBEsol, and corrected for its size", "program": "VASP 6.6.1, with our DFT code for the band gap and the permittivities, and pydefect 0.10.1 for the correction", "known_error": "Twelve levels of V to Ni in five semiconductors, none an oxide or halide, lay 0.2 eV too near the valence band on average and up to 0.75."}, "notes": ["Charges from +2 to −2 were calculated, in a supercell of 48 atoms whose images lie 11.0 Å apart. There, at one mean-value k-point, away from Γ, VASP relaxed 30 defect structures with PBEsol, and then, with r²SCAN+rVV10, the best at each charge that the defect held. A relaxation stops, often at its first step in the second functional, once it is predicted to gain under 4 meV more in the first or 8 meV in the second, and that gain is counted. One that runs out of steps may have up to 50 meV left. The size correction (after Kumagai and Oba) uses a static permittivity of 19 to 29 by axis.", "VASP then ran HSE06 on four of the defect's structures and on the perfect cell, with the atoms held. Those are the states that were stable in r²SCAN or might become so, with any other spin that lay lowest in PBEsol but that neither of the two could hold, and the hybrid hasn't tested any other charge. The valence-band top is the perfect cell's highest level, moved by r²SCAN's step from its k-point to the true top, and the gap of 1.8 eV is HSE06's by our DFT code.", "Where Fe has a partly filled d or f shell, its levels are less sure, since its structures and spins come from semilocal functionals, and a hybrid too can misplace such a shell.", "An electron that might trap itself beside it wasn't sought. Only the nearest neighbours are listed, so longer bonds may be left out.", "The remaining notes are on the crystal's structure and ground state.", "The gap of a halide in r²SCAN+rVV10 is typically 25 to 35% too narrow, by our tests."], "structure": {"cell": {"a": 7.816, "b": 7.761, "c": 14.751, "beta": 104.49}, "sites": [["Cs", "4i", 0.179, 0, 0.3608], ["Rb", "2a", 0, 0, 0], ["Ge", "4i", 0.388, 0, 0.8049], ["Br", "2b", 0, 0.5, 0], ["Br", "4i", 0.3012, 0, 0.611], ["Br", "8j", 0.1673, 0.2425, 0.8144]], "relaxed_in": "r²SCAN+rVV10", "starting_structure": "a calculated one from the Alexandria database"}, "values": {"host_band_gap_eV": 1.77, "stable_charges": [0], "transition_levels": []}, "ground_state": {"method": "r²SCAN+rVV10", "program": "our DFT code", "energy_above_hull_meV_per_atom": 22, "magnetic_order": "none"}, "notes_on_the_results": {"notes": ["The defect is neutral at every Fermi level, with no level found in the gap. No positive state was found to be stable in the gap. No negative state was found to be stable in the gap.", "Counting from the valence-band top, the study from r²SCAN+rVV10's energies, in the same gap, has no level in the gap.", "At a charge of 0, with four unpaired electrons and 95% of the atoms' spin on one Fe, it has 6 Br at 2.53 to 2.88 Å, where Ge had 6 Br at 2.58 to 2.94 Å.", "In HSE06 some of the charge is in a band at a charge of −2, so that state is left out."]}, "run_times": {"this_property": ["Our DFT code, r²SCAN single point, 2 runs (12 atoms): 13 s (24 k-points) and 27 s (96 k-points) on 4 vCPUs (Intel Xeon).", "Our DFT code, r²SCAN single point with band energies (12 atoms, 24 k-points, bands at 78 k-points): 15 s on 16 vCPUs (Intel Xeon).", "Our DFT code, r²SCAN single point with band energies, 3 runs (12 atoms): from 19 s (48 k-points, bands at 4 k-points) to 24 s (24 k-points, bands at 30 k-points) on 4 vCPUs (Intel Xeon), summing to 66 s.", "Our DFT code, HSE06 single point (12 atoms, 48 k-points): 2.2 min on 32 vCPUs (Intel Xeon).", "Our DFT code, r²SCAN DFPT Γ-point phonons, permittivity and Born charges with their ground state (12 atoms, 72 k-points, 432-point k-mesh for the density and further k-points of its own for the field's response): 6.2 min on 16 vCPUs (Intel Xeon).", "Our DFT code, r²SCAN DFPT Γ-point phonons with their ground state (12 atoms, 243 k-points): 2.9 min on 16 vCPUs (Intel Xeon).", "pydefect, finite-size charge corrections, 32 runs: 2 to 4 s each on 4 vCPUs, summing to 79 s.", "Its runs, timed or not, include those on the perfect crystal, and the semilocal search for the defect's structures."]}}